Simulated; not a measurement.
{"formula": "BaGaAlS4", "space_group": "P4/nbm", "property": "lattice thermal conductivity", "of": {"temperature_K": 600}, "method": {"name": "the phonons' Boltzmann equation with three-phonon, four-phonon and isotope scattering, and wave-like tunnelling between branches, on forces from r²SCAN+rVV10", "program": "The DFT code, phono3py 4.13 and FourPhonon 1.3, with our own scripts for the force constants", "known_error": "In our test of r²SCAN near 300 K on 44 crystals that are bonded in three dimensions, it lay typically 13% above single crystals' measured values and 50% above polycrystals', and one in ten was off by a factor of 2."}, "notes": ["The crystal is taken as perfectly ordered, and any mixing of its elements on one kind of site, as in a solid solution, would usually lower the conductivity, and greatly if their masses differ widely.", "The conductivity is a mean over directions, for the perfect lattice as it is at 0 K, whether or not that survives to this temperature.", "The force constants were fitted to the forces in 72 randomly displaced supercells, with Born charges found by perturbation theory with r²SCAN.", "The strongest bonds set the cubic forces' share, which says little of a loosely held atom.", "The carriers' medians are weighted by the heat that each mode carries, and that of the free path needn't be the product of the other two. These medians follow whichever modes still carry the heat, so more scattering can raise them.", "The carriers' speed along a direction is only its part that way, and the figures that name no direction are of the mean.", "Branches are counted from the lowest at each wavevector.", "The phonons' mesh has 539 wavevectors, and a listed mode's share of the heat is that of all its equivalent wavevectors together. The modes nearest Γ also stand for the longer waves that the mesh misses, so their shares, and those of the lowest frequencies, depend on the mesh.", "Tunnelling between branches is in the conductivity, and is left out of the shares of the heat and of the medians.", "Wavevectors q are in the reciprocal axes of the conventional cell.", "The remaining notes are on the crystal's structure and ground state.", "The gap in r²SCAN+rVV10 is typically 20 to 30% too narrow, by our tests."], "values": {"conductivity_W_per_m_K": 2.2, "conductivity_by_axis_W_per_m_K": {"a": 1.4, "b": 1.4, "c": 4.0}, "isotopically_pure_conductivity_W_per_m_K": 2.2, "conductivity_in_100_nm_grains_W_per_m_K": 1.7, "conductivity_by_axis_within_one_100_nm_grain_W_per_m_K": {"a": 1.0, "b": 1.0, "c": 3.2}, "frequency_below_which_heat_is_carried_in_100_nm_grains_cm-1": {"50%": 80, "90%": 208}, "percent_of_heat_by_the_lowest_three_branches_in_100_nm_grains": 37, "lattice_thermal_diffusivity_mm2_per_s": 1.4, "isochoric_heat_capacity_MJ_per_m3_K": 1.58, "heat_carriers": {"median_free_path_nm": 7.9, "median_speed_km_per_s": 2.4, "median_lifetime_ps": 3.9, "percent_of_heat_capacity_that_carries_half_the_heat": 2.3}, "heat_carriers_along_the_best_direction": {"median_speed_km_per_s": 2.9, "median_lifetime_ps": 2.1, "percent_of_heat_capacity_that_carries_half_the_heat": 2.1}, "heat_carriers_along_the_worst_direction": {"median_speed_km_per_s": 1.6, "median_lifetime_ps": 8.2, "percent_of_heat_capacity_that_carries_half_the_heat": 0.35}, "frequency_below_which_heat_is_carried_cm-1": {"50%": 54, "90%": 201}, "percent_of_heat_by_frequency_cm-1": {"0 to 25": 19, "25 to 50": 27, "50 to 75": 12, "75 to 100": 7, "100 to 125": 6, "125 to 150": 6, "150 to 175": 4, "175 to 200": 7, "200 to 225": 6, "over 225": 4}, "percent_of_heat_by_branch": {"1": 16, "2": 18, "3": 16, "4": 6, "5": 3, "6": 2, "7 to 42": 39}, "modes_that_carry_the_most_heat": [{"branch": 3, "at": "q = (0, 0, 1/11)", "equivalent_wavevectors": 2, "frequency_cm-1": 28, "speed_km_per_s": 5.2, "lifetime_ps": 50, "percent_of_heat": 4.4}, {"branch": 2, "at": "q = (1/7, 0, 0)", "equivalent_wavevectors": 4, "frequency_cm-1": 14, "speed_km_per_s": 2.3, "lifetime_ps": 91, "percent_of_heat": 4.0}, {"branch": 3, "at": "q = (1/7, 0, 1/11)", "equivalent_wavevectors": 8, "frequency_cm-1": 35, "speed_km_per_s": 4.2, "lifetime_ps": 13, "percent_of_heat": 3.0}, {"branch": 2, "at": "q = (1/7, 0, 1/11)", "equivalent_wavevectors": 8, "frequency_cm-1": 24, "speed_km_per_s": 2.8, "lifetime_ps": 25, "percent_of_heat": 2.6}, {"branch": 1, "at": "q = (1/7, 0, 1/11)", "equivalent_wavevectors": 8, "frequency_cm-1": 18, "speed_km_per_s": 2.2, "lifetime_ps": 39, "percent_of_heat": 2.5}, {"branch": 3, "at": "q = (1/7, 0, 0)", "equivalent_wavevectors": 4, "frequency_cm-1": 26, "speed_km_per_s": 4.2, "lifetime_ps": 16, "percent_of_heat": 2.3}, {"branch": 1, "at": "q = (1/7, 0, 0)", "equivalent_wavevectors": 4, "frequency_cm-1": 13, "speed_km_per_s": 2.0, "lifetime_ps": 66, "percent_of_heat": 2.3}, {"branch": 2, "at": "q = (0, 0, 1/11)", "equivalent_wavevectors": 2, "frequency_cm-1": 12, "speed_km_per_s": 2.3, "lifetime_ps": 130, "percent_of_heat": 2.3}], "heat_capacity_weighted_anharmonic_linewidth_percent_of_frequency": 3.7, "cubic_forces_at_classical_thermal_displacements_percent_of_harmonic": 24, "four_phonon_percent_of_heat_carrying_phonons_scattering": 12, "tunnelling_percent_of_conductivity": 7}, "structure": {"origin_choice": 2, "cell": {"a": 7.745, "c": 5.927}, "sites": [["Ba", "2a", 0.25, 0.25, 0], ["Ga", "2d", 0.75, 0.25, 0.5], ["Al", "2c", 0.75, 0.25, 0], ["S", "8m", 0.0925, 0.9075, 0.2464]], "relaxed_in": "r²SCAN+rVV10", "starting_structure": "a calculated one, made by putting other elements into a structure from the Materials Project or the Crystallography Open Database and relaxing it with the learned potential PET-OMat"}, "ground_state": {"method": "r²SCAN+rVV10", "program": "dft", "energy_above_hull_meV_per_atom": 12, "magnetic_order": "none"}, "notes_on_the_results": {"notes": ["The conductivity would be 14% higher without four-phonon scattering, and 1% lower in the relaxation-time approximation.", "Our own correction for the longest sound waves, which phono3py's mesh samples poorly, gives 11% of the conductivity.", "The grains' walls are taken to scatter every phonon. The conductivity in grains includes 0.16 W/(m K) of tunnelling, which was calculated again with the walls' scattering added to the modes' widths. The values by axis within one grain include tunnelling.", "Tunnelling isn't calculated again for the mean values without four-phonon scattering and with one isotope of each element, but is held at 0.16 W/(m K).", "By the fitted force constants, the lowest optical mode at Γ is 37 cm⁻¹, moving the atoms mostly along c, with 89% of its kinetic energy on Ba and 11% on S; and the lowest mode of the waves that double the cell, at X, is 39 cm⁻¹, with 48% of its kinetic energy on Ba, 28% on S and 17% on Ga. Under 40 cm⁻¹ the fit can be off by tens of cm⁻¹, and can hide a weak instability. A mode can be low because its atoms are heavy, so these shares needn't show which atom is held most loosely.", "A separate calculation of its harmonic spectrum, by frozen waves, found no imaginary mode at its own wavevectors."]}, "run_times": {"this_property": ["Drawing of randomly displaced supercells: 2 s on 4 vCPUs (Intel Xeon).", "r²SCAN+rVV10 single point, 76 runs: from 6 s (56 atoms, 4 k-points) to 47 s (70 atoms, 6 k-points) on 16 vCPUs, summing to 15 min.", "r²SCAN DFPT permittivity and Born charges with their ground state (14 atoms, 36 k-points, further k-points of its own for the field's response): 13 s on 16 vCPUs (AMD EPYC).", "phono3py and FourPhonon, phonon Boltzmann transport with three-phonon scattering and randomly sampled four-phonon processes, after a fit of force constants to given forces (14 atoms, 539 three-phonon q-points): 2.2 min on 16 vCPUs (Intel Xeon).", "Together these used 4.8 vCPU-hours."]}}